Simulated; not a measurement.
{"step": "Ru(cyclo[CH2CHCHCHCHCH])(PhEt)* → Ru(PhEt)* + cyclo[CH2CHCHCHCHCH]*", "abbreviations": {"PhEt": "ethylbenzene, C8H10"}, "face": "Ru(10-11)", "about": "Part of a network of reactions for the thermal atomic layer deposition of Ru on itself. The slab was cut from the crystal at rev-vdW-DF2's lattice (a = 2.711, c = 4.276 Å), and is 6.5 Å thick, with its lowest 50% of atoms held. In rev-vdW-DF2 its surface energy is 10% above that of the lowest face that was tried, (0001). In rev-vdW-DF2's tests of this slab with Cl, CO and an adatom, a finer k-mesh than the energies' moved an energy of adsorption by up to 0.02 eV (1.0%), a wider cell (where the site was the same) by 0.008 eV (0.4%), and more held layers by 0.09 eV (4.8%), where the percentages are of those energies' mean size.", "method": "Plane-wave PAW DFT in our DFT code. rev-vdW-DF2 made the structures and vibrations, from starts that learned potentials proposed, and r²SCAN+rVV10, optB88-vdW and RPBE are single points on those structures. optB88-vdW is close kin to rev-vdW-DF2, so their agreement shows little, and RPBE has no dispersion, so it binds large fragments too weakly. A star marks what is adsorbed. Each fragment is alone in its cell on a clean face, where a film that grows is crowded and rough. Energies are electronic, with no zero-point energy unless they say so. The slab is Ru96, with its lowest 48 atoms held, in a cell of 1.59 nm² by 25 Å, with a dipole correction. Its k-mesh is 2×2 shifted for structures and 2×2 shifted for energies, which are extrapolated from a Gaussian smearing of 0.2 eV. Each energy had a search for lower electronic states. rev-vdW-DF2's also tested for a magnet, and the other methods have spin only where it found one. Wavenumbers are with the slab held still, so by the reduced mass the stretch of a bond to one of its atoms is too low, by up to about half where that atom is much the lighter. Reactants and products are each at their lowest found, and apart, from runs that aren't among those timed here. Atoms count as bonded within 1.22 times the sum of their covalent radii plus 0.1 Å, and hollows of different stacking aren't told apart.", "search": "The learned potential PET-MAD began 64 scans, and refined the lowest, which it also tried at 24 other places. Another learned potential climbed from 32 copies of the lowest tops. A second search began from a low pose of Ru(cyclo[CH2CHCHCHCHCH])(PhEt)* that DFT had relaxed. DFT tried 4 of the lowest paths, and a lower one may exist. Moves between sites and conformers are taken to be faster than the step. One calculator jumped between all these structures, which is the likely cause of any warning on its trajectory's energy.", "known_errors": ["Against 15 barriers of small molecules on Ru, Rh, Ir and NiAl, derived from measurements (three are those of functionals that match molecular beams, one of them RPBE), the mean absolute error was 0.41 eV (46% of the mean size) in rev-vdW-DF2, 0.50 (55%) in r²SCAN+rVV10, 0.35 (39%) in optB88-vdW and 0.16 (18%) in RPBE. On average rev-vdW-DF2 put the 7 from the gas 0.56 eV (77%) too low, the 5 splittings on the surface 0.29 eV (31%) too low and the 3 recombinations 0.28 eV (22%) too high. In rev-vdW-DF2, 29 differences between them of over 0.2 eV (0.87 on average) were 58% off, and 86% had the right sign. So rev-vdW-DF2 missed our pass mark (0.2 eV and 25%, with differences under 50% off and 85% right in sign). RPBE met it. Trends between faces are barely tested. No measured case had a halogen, a precursor or a large ligand, or was on Mo or a silicide.", "In all 26 whole reactions that were checked against tabulated enthalpies (of metal halides, carbonyls and RuO₄), all four methods put the way from the gaseous precursor to the film too far uphill, by a mean 1.6 to 1.9 eV a molecule (47% to 57% of the mean size). Their spread doesn't show this error, and how it's shared among the steps is unknown.", "A random 162 steps were searched again on PET-MAD alone, about three times as hard and from another seed. In rev-vdW-DF2 its top was over 0.1 eV lower (about 14% of a typical barrier) in 24, and that much higher in 11. Only 10 of the lower ones were converged saddles that lead to the products, and those were at most 0.5 eV lower.", "As a test of the program alone, VASP made r²SCAN+rVV10 single points on the same structures for 1099 steps of smaller fragments without spin. Its barriers differed from our DFT code's by a mean 0.004 eV (0.6% of their mean size), and by at most 0.03."], "outcome": "The top is a saddle that was converged on DFT's forces, with a negative curvature along its mode. DFT relaxations from its two sides gave the structures before and after it. Those could stop at 0.05 eV/Å, so either may be a shelf and no true minimum. The saddle's mode hardly changes the reacting Ru–C distance, so it's mainly another motion, such as a turn, a slide or an approach to the slab.", "top_above_the_reactants_eV": {"rev-vdW-DF2": 0.26, "r²SCAN+rVV10": 0.25, "optB88-vdW": 0.29, "RPBE": 0.37, "range": "0.12 eV, 41% of their mean size (0.04 eV without RPBE)"}, "reaction_energy_eV": {"rev-vdW-DF2": -0.15, "r²SCAN+rVV10": -0.13, "optB88-vdW": -0.28, "RPBE": -0.69, "range": "0.56 eV, 179% of their mean size (0.15 eV without RPBE)", "signs": "agree"}, "rates": {"about": "By transition-state theory, at kT/h over the highest in free energy of the top and the two sides, with no tunnelling, diffusion or count of equivalent paths. Where two fragments meet, a constant is per site, and is to be multiplied by both coverages. The adsorbate's atoms vibrate harmonically on a rigid slab, with imaginary modes and those under 50 cm⁻¹ raised to that, which understates the entropy of what is loosely bound.", "°C": [200, 300, 400], "forward": {"rev-vdW-DF2_zero_point_change_to_the_top_eV": -0.05, "rev-vdW-DF2_prefactor_over_the_top_at_300_°C_per_s": "6.0e+12", "log10_rate_constant_per_s": {"rev-vdW-DF2": [10.6, 11.0, 11.3], "r²SCAN+rVV10": [10.6, 11.0, 11.3], "optB88-vdW": [10.2, 10.7, 11.1], "RPBE": [9.4, 10.0, 10.5], "range": [1.2, 1.0, 0.8], "range_without_RPBE": [0.4, 0.3, 0.2]}}, "backward": {"rev-vdW-DF2_zero_point_change_to_the_top_eV": -0.14, "rev-vdW-DF2_prefactor_over_the_top_at_300_°C_per_s": "7.9e+11", "log10_rate_constant_per_s": {"rev-vdW-DF2": [9.0, 9.5, 9.9], "r²SCAN+rVV10": [9.2, 9.7, 10.1], "optB88-vdW": [7.3, 8.1, 8.7], "RPBE": [2.1, 3.9, 5.1], "range": [7.1, 5.8, 5.0], "range_without_RPBE": [1.9, 1.6, 1.4]}}}, "in_rev-vdW-DF2": {"apart": {"Ru(cyclo[CH2CHCHCHCHCH])(PhEt)*": "Ru to 5 Ru; C to 1 Ru (×9)", "Ru(PhEt)*": "Ru to 4 Ru", "cyclo[CH2CHCHCHCHCH]*": "C to 1 Ru (×5)"}, "along_the_path": {"before": {"eV_against_the_top_on_the_structures_mesh": -0.25, "parting_Ru1–C29_Å": 2.15, "bonded": "Ru to 5 Ru; C to 1 Ru (×8); C to 2 Ru (×2)"}, "top": {"eV_against_the_top_on_the_structures_mesh": 0.0, "parting_Ru1–C29_Å": 2.39, "bonded": "Ru to 5 Ru; C to 1 Ru (×9); C to 2 Ru"}, "after": {"eV_against_the_top_on_the_structures_mesh": -0.05, "parting_Ru1–C29_Å": 3.04, "bonded": "Ru to 5 Ru; C to 1 Ru (×7); C to 2 Ru (×3)"}}, "at_the_top": {"bonds_to_the_slab_Å": {"Ru1–Ru(s)": [2.37, 2.37, 2.8, 2.81, 2.89], "C9–Ru(s)": [2.27], "C10–Ru(s)": [2.38], "C12–Ru(s)": [2.11], "C14–Ru(s)": [2.42], "C16–Ru(s)": [2.27], "C20–Ru(s)": [2.31], "C22–Ru(s)": [2.3, 2.41], "C24–Ru(s)": [2.14], "C29–Ru(s)": [2.34], "C31–Ru(s)": [2.17]}, "own_bonds_Å": {"C2–C6": 1.53, "C6–C9": 1.52, "C9–C10": 1.43, "C10–C12": 1.46, "C12–C14": 1.45, "C14–C16": 1.43, "Ru1–C18": 2.11, "C9–C18": 1.47, "C16–C18": 1.47, "C20–C22": 1.47, "C22–C24": 1.45, "C24–C26": 1.51, "Ru1–C29": 2.39, "C26–C29": 1.53, "C20–C31": 1.45, "C29–C31": 1.45}, "bader_charge_e": -0.77, "bader_charges_e": {"Ru1": 0.25, "C2": 0.03, "C6": 0.06, "C9": -0.09, "C10": -0.13, "C12": -0.11, "C14": -0.12, "C16": -0.11, "C18": -0.14, "C20": -0.14, "C22": -0.19, "C24": -0.11, "C26": 0.06, "C29": -0.2, "C31": -0.11}, "work_function_eV": {"clean": 5.2, "with_it": 3.96}, "d_band_centre_of_the_bonded_atoms_when_clean_eV": -1.38, "largest_move_of_a_slab_atom_Å": 0.24, "wavenumbers_cm-1": "89i 47 63 77 101 119 125 135 145 184 186 202 213 232 262 267 313 314 349 365 373 425 450 470 495 510 530 549 568 611 669 701 746 757 762 764 784 796 816 820 839 861 874 894 896 908 931 936 945 961 990 1026 1032 1036 1063 1083 1103 1109 1125 1151 1200 1231 1245 1256 1279 1304 1304 1327 1333 1341 1353 1356 1365 1372 1402 1408 1409 1441 1447 2792 2817 2826 2845 2890 2906 2913 2925 2935 2947 2951 2956 3001 3005 3012 3043 3054", "structure_Å": "Ru1 0.00 0.00 1.44; C2 -3.58 -0.54 4.54; H3 -3.89 -1.48 5.02; H4 -4.44 0.14 4.52; H5 -2.80 -0.08 5.16; C6 -3.06 -0.81 3.11; H7 -3.87 -1.28 2.52; H8 -2.24 -1.54 3.13; C9 -2.62 0.46 2.42; C10 -3.62 1.36 1.93; H11 -4.68 1.04 2.06; C12 -3.40 2.80 1.82; H13 -4.21 3.46 2.16; C14 -2.03 3.28 1.97; H15 -1.89 4.36 2.11; C16 -1.00 2.41 2.42; H17 -0.11 2.86 2.86; C18 -1.29 1.01 2.77; H19 -0.87 0.66 3.73; C20 3.97 -2.32 1.83; H21 4.58 -3.17 2.19; C22 4.65 -1.01 1.78; H23 5.75 -1.05 1.94; C24 3.97 0.19 2.23; H25 4.61 0.99 2.62; C26 2.66 0.03 2.96; H27 2.86 -0.13 4.05; H28 2.09 0.98 2.90; C29 1.84 -1.15 2.46; H30 0.93 -1.37 3.06; C31 2.56 -2.37 2.16; H32 2.14 -3.34 2.45; Ru(s) 1.36 0.85 -0.30; Ru(s) -0.59 -1.50 -0.29; Ru(s) -0.66 2.41 0.17; Ru(s) -2.49 0.22 0.17; Ru(s) 1.97 -1.70 0.19; Ru(s) -3.37 2.81 -0.29; Ru(s) 4.11 -3.42 -0.19; Ru(s) 5.89 -1.38 -0.25; Ru(s) 3.89 0.36 0.10"}}, "notes": ["Whatever has over nine atoms other than H is in a wider cell than the rest. Each energy is taken against its own cell's clean slab."], "doubts": ["Some of these results are doubtful; see the notes after them."], "notes_on_the_results": {"doubts": ["Ru(cyclo[CH2CHCHCHCHCH])(PhEt)* has a ring that lies on the slab, and holds its Ru by only one carbon, so it's well on the way to splitting."]}, "run_times": ["a search for a fragment's poses with the learned potential PET-MAD (128 atoms): 1,611 s on 16 vCPUs (AMD EPYC).", "a search for a step's saddles with the learned potential PET-MAD, 3 runs (128 atoms): 2,466 to 9,595 s each on 16 vCPUs (AMD EPYC, Intel Xeon).", "rev-vdW-DF2 search for a saddle and its ends in our DFT code, with the learned potential PET-MAD choosing the steps, 5 runs (128 atoms): 1,373 to 15,601 s each on 16 vCPUs (AMD EPYC, Intel Xeon).", "rev-vdW-DF2 relaxation of a slab in our DFT code (96 atoms): 107 s on 16 vCPUs (Intel Xeon).", "rev-vdW-DF2 single point on a slab in our DFT code, with a search for lower electronic states, 3 runs (96 to 128 atoms): 45 to 553 s each on 16 vCPUs (AMD EPYC, Intel Xeon).", "r²SCAN+rVV10 single point on a slab in our DFT code, with a search for lower electronic states, 2 runs (96 to 128 atoms): 255 to 422 s each on 16 vCPUs (AMD EPYC, Intel Xeon).", "optB88-vdW single point on a slab in our DFT code, with a search for lower electronic states, 2 runs (96 to 128 atoms): 58 to 239 s each on 16 vCPUs (AMD EPYC, Intel Xeon).", "RPBE single point on a slab in our DFT code, with a search for lower electronic states, 2 runs (96 to 128 atoms): 39 to 82 s each on 16 vCPUs (AMD EPYC, Intel Xeon).", "searches for saddles and their ends with a learned potential, and not DFT (128 atoms): 35 s on one shared H100.", "rev-vdW-DF2 force constants of an adsorbate by finite differences in our DFT code, 6 runs (128 atoms): 963 to 4,691 s each on 16 vCPUs (AMD EPYC, Intel Xeon)."]}